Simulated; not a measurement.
{"formula": "Li3Ce3USe8", "space_group": "R-3m", "property": "magnetic ordering temperature, exchange couplings and magnons", "method": {"name": "r²SCAN linear response, with a classical Monte Carlo", "program": "The DFT code and UppASD 6.0.2", "known_error": "Our tests had too few crystals with such spins to give its error."}, "notes": ["These values belong to the calculated collinear order, which may well not be the real one, and another order would have others.", "Because of the f moments of Ce and U, none of the figures below is given as a value.", "The spins are turned slightly, with all the electrons free to relax, and the energy is mapped on E = −Σ J e·e over pairs of unit vectors, so a positive J favours parallel spins.", "The response is on a k-mesh of 64 points, with 162 empty bands and a smearing of 0.05 eV.", "The Curie–Weiss temperature is much rougher than an ordering temperature, and can have the wrong sign where couplings compete.", "The remaining notes are on the crystal's structure and ground state.", "r²SCAN leaves the 4f electron of trivalent Ce at the Fermi level, which can make an insulator a metal. A partly filled 4f shell has several states in r²SCAN, and a calculation can end in one that is up to 0.1 eV per atom above the lowest.", "A partly filled 5f shell has several states in r²SCAN, and a calculation can end in one that is up to 0.1 eV per atom above the lowest, with another gap and another ranking of the magnetic orders.", "The ground state's moments on uranium are the spins alone, without the orbital moments that spin–orbit coupling brings. The real moments on uranium, and their order, may be quite different, or they may vanish.", "r²SCAN puts the filled 5f levels of uranium too high and the empty ones too low, so the real gap may be much wider than r²SCAN's.", "r²SCAN+rVV10 can choose the wrong magnetic order, or give one to a crystal that really has none."], "caution": "Some of these results are doubtful; see the notes after them.", "values": {"curie_temperature_K": null}, "structure": {"cell": {"a": 8.492, "c": 19.056}, "sites": [["Li", "9d", 0.5, 0, 0.5], ["Ce", "9e", 0.5, 0, 0], ["U", "3a", 0, 0, 0], ["Se", "6c", 0, 0, 0.2467], ["Se", "18h", 0.1599, 0.8401, 0.0841]], "relaxed_in": "r²SCAN+rVV10", "starting_structure": "a calculated one from the Alexandria database"}, "ground_state": {"method": "r²SCAN+rVV10", "program": "dft", "energy_above_hull_meV_per_atom": 48, "magnetic_order": "ferromagnetic", "kind_of_order_is_decided_in_this_method": false}, "notes_on_the_results": {"notes": ["In this calculation it is an insulator, with a gap of 0.34 eV. That is judged on a k-mesh, between whose points so narrow a gap may close. Its spins are Ce 1.00 and U 2.00 μB, with what they induce around them. Spin–orbit coupling is left out, and the functional describes the f moments of Ce and U badly, so what follows may be far from the truth.", "The chief couplings in meV, each with the first atom's number of such neighbours: Ce–Ce −0.06 (4 at 4.25 Å), +0.04 (4 at 7.35 Å); Ce–U +0.80 (1.33 at 4.25 Å), +0.19 (0.667 at 4.25 Å), +0.10 (1.33 at 6.81 Å), +0.05 (0.667 at 6.81 Å), +0.13 (1.33 at 7.35 Å), +0.03 (0.667 at 7.35 Å); U–U −0.14 (4 at 8.02 Å), −0.06 (2 at 8.02 Å). They are chosen by strength, number and nearness, and the strongest left out is U–U +0.14 (4 at 8.49 Å), −0.07 (2 at 8.49 Å).", "All of one atom's couplings add up to: Ce +1.24, U +4.33 meV. The model fades them out between 7 and 14 Å, and each sum is of the faded ones, though the chief couplings are given whole. Pairs that the crystal's symmetry relates have different couplings in this order, which no Heisenberg model on a rigid lattice would give. One cause may be that the order strains the cell, so that the pairs' lengths differ from those listed by up to 0.02 Å. The couplings are therefore averaged for all but the magnons, and then add up to: Ce +1.24, U +4.33 meV.", "In the model this order is stable against every small turn, so no spiral, canting or other order lies lower.", "In a classical Monte Carlo (UppASD) it orders at 5.4 K, against 10 K in mean field. In one direction its order has next to no stiffness, since its layers or chains are hardly coupled or since couplings cancel, and a lone layer or chain of such spins never quite orders. So the Monte Carlo's figure is only an estimate: the temperature at which the order spreads across the finite sample that was simulated, or across one of its layers. Whether and where the real crystal orders would depend on its anisotropy and on quantum fluctuations, which are left out. The Curie–Weiss temperature is +9.1 K for these classical spins.", "Magnons, by UppASD's linear spin-wave theory without anisotropy: their band is 8.4 meV wide, and the stiffness D of ħω = Dq² is 4.0 meV Å², the geometric mean of three principal values that run from 0.21 to 25. That is an exchange stiffness A of 0.02 pJ/m.", "In our tests this response put near neighbours' couplings up to about 4 meV too far in favour of the order that it started from. With couplings as weak as these, that can decide whether the order is stable, and raise its temperature and its magnons' energies and speeds.", "With the same couplings, quantum spins that all had one S would have mean-field and Curie–Weiss temperatures (S + 1)/S times as large as these classical ones. But the model's moments differ in size, and if the real spins do too, no such factor holds.", "The remaining notes are on the crystal's structure and ground state.", "The magnetic order is undecided, since no other order was obtained on this structure.", "A distortion to a lower symmetry strains the crystal by up to 0.2%, which is averaged out in the structure that is given."]}, "run_times": {"this_property": ["r²SCAN single point (15 atoms, 48 k-points, spin-polarised, light settings): 2.4 min on 16 vCPUs (Intel Xeon).", "r²SCAN single point with exchange couplings (15 atoms, 4×4×4 k-mesh, spin-polarised): 21 min on 32 vCPUs (Intel Xeon).", "UppASD, classical Heisenberg Monte Carlo temperature scan with the model's ground state and spin waves (4 spins and 216 couplings per cell, supercells of some thousands of spins): 43 s on 16 vCPUs (AMD EPYC).", "Together these used 12 vCPU-hours."]}}